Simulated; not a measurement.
{"conductor": "Rh (fcc)", "boundary": "Σ3 (33-1)/(1 1 13)[1-10] asymmetric tilt boundary", "disorientation_deg": 60.0, "series": ["The resistance of grain boundaries in Rh (fcc): the misorientation of the (111) twin, on other planes through [1-10]", "The resistance of the Σ3 (33-1)/(1 1 13)[1-10] asymmetric tilt boundary in cubic conductors"], "method": "Landauer transmission at zero bias between two semi-infinite perfect crystals, from plane-wave PAW DFT in our DFT code, in r²SCAN, PBEsol and LAK (the meta-GGA of Lebeda, Aschebrock and Kümmel), all on one structure. The junction's potential comes from a slab of 200 atoms, with about 15 Å or more of each crystal, k-points that span 38 Å or more, a Gaussian smearing of 0.1 eV and no search for lower electronic states. Each crystal's potential comes from a bulk run of its own. The plane waves fade out smoothly around 450 eV in r²SCAN, 360 eV in PBEsol and 570 eV in LAK. The conductance per area, G, is averaged over the electrons' energies at 300 K, with the atoms at rest, and is summed over 324 inequivalent k-points in r²SCAN, which the program refined. With G₁ and G₂ the perfect crystals' ballistic conductances, the specific resistance is 1/G − (1/G₁ + 1/G₂)/2, a formula that takes the arriving electrons' directions to be randomised. 1 fΩ m² is 10⁻¹⁵ Ω m². In r²SCAN, PBEsol and LAK we left out the program's second self-consistent run, at 300 K and on refined k-points.", "structure_found_by": "The clean boundary is flat, ordered and at 0 K. 3,553 trials on interatomic potentials, ranked by the learned potential PET-MAD, proposed its forms. r²SCAN relaxed the best in a periodic bicrystal, whose boundaries are about 16 Å apart, and this is the lowest that ended soundly, or the simplest that ties with it. It was then set between two perfect crystals at r²SCAN's lattice, which were held at the offset of that bicrystal's grains, and r²SCAN relaxed the 28 Å between them again, in a slab with about 7 Å or more of each.", "tests": "On 15 ordered grain boundaries in 11 conductors, 25 Å of each crystal in the slab changed the resistance by at most 0.5%. Relaxing a region about 10 Å thicker around each of those boundaries changed its resistance by at most 2%. As a second code, SIESTA with TBtrans repeated 200 of our smaller ordered boundaries in PBEsol, on the same structures and by the same formula. Of those, 95 had a guest, and 183 were drawn at random. It gave no result on 2 more. Our DFT code's whole resistance differed from SIESTA's by a median 1.3%, and by at most 20%.", "lab_check": "This method missed its lab check. As a share of what measured polycrystals show for each boundary crossed, which is itself uncertain by up to twofold, the median resistance of clean coincidence boundaries was about 90% in Al, 20% in Cu and 20% in Ni. Against less certain measurements it was about 50% in Au and 80% in Mo. Aluminium's coherent twin resisted 9 times as much as in its one measurement, in each of two programs. Earlier studies by this method missed too, as real boundaries in bulk metals resisted more than the calculated ones.", "results": {"r²SCAN": {"specific_resistance_fOhm_m2": 0.299, "conductance_per_fOhm_m2": 1.373, "perfect_crystal's_ballistic_conductance_per_fOhm_m2": {"lower grain": 2.29, "upper grain": 2.38}, "percent_of_channels_reflected": {"lower grain": 40.0, "upper grain": 42.2}, "percent_that_must_reflect_for_want_of_a_channel_at_the_same_wavevector_of_this_cell": {"lower grain": 4.0, "upper grain": 7.0}, "program's_estimate_of_the_k_sum's_error_in_the_conductance_percent": 0.8}, "PBEsol": {"specific_resistance_fOhm_m2": 0.308, "conductance_per_fOhm_m2": 1.352, "perfect_crystal's_ballistic_conductance_per_fOhm_m2": {"lower grain": 2.27, "upper grain": 2.36}, "percent_of_channels_reflected": {"lower grain": 40.4, "upper grain": 42.8}, "percent_that_must_reflect_for_want_of_a_channel_at_the_same_wavevector_of_this_cell": {"lower grain": 4.0, "upper grain": 8.0}, "program's_estimate_of_the_k_sum's_error_in_the_conductance_percent": 0.8}, "LAK": {"specific_resistance_fOhm_m2": 0.287, "conductance_per_fOhm_m2": 1.406, "perfect_crystal's_ballistic_conductance_per_fOhm_m2": {"lower grain": 2.31, "upper grain": 2.4}, "percent_of_channels_reflected": {"lower grain": 39.2, "upper grain": 41.4}, "percent_that_must_reflect_for_want_of_a_channel_at_the_same_wavevector_of_this_cell": {"lower grain": 4.0, "upper grain": 7.0}, "program's_estimate_of_the_k_sum's_error_in_the_conductance_percent": 0.8}}, "range_across_methods_as_percent_of_their_mean": 7.0, "resistivity_that_one_such_boundary_across_a_line_every_10_nm_would_add_uOhm_cm": {"r²SCAN": 2.99, "PBEsol": 3.08, "LAK": 2.87}, "copper_calculated_likewise": {"boundary": "Σ3 (33-1)/(1 1 13)[1-10] asymmetric tilt boundary", "specific_resistance_fOhm_m2": {"r²SCAN": 0.114, "PBEsol": 0.114, "LAK": 0.118}, "this_boundary's_over_that": {"r²SCAN": 2.6, "PBEsol": 2.7, "LAK": 2.4}}, "the_boundary": {"about": "In r²SCAN, for the clean boundary in the periodic bicrystal. A bond joins atoms within 3.24 Å. An atom is disturbed if its neighbours lie, as a root mean square, over a tenth of the shortest bond from their places in either grain.", "lattice_constants_A": [3.801, 3.801, 3.801], "energy_J_m2": 1.105, "excess_volume_A3_per_A2": 0.2, "repeat's_area_A2": 47.2, "the_boundary's_plane_is": "no mirror or glide plane", "disturbed_atoms_per_nm2": 33.9, "net_bonds_missing_per_nm2": 14.8, "shortest_distances_A": {"bicrystal": {"Rh–Rh": 2.54}, "bulk": {"Rh–Rh": 2.69}}}, "its_electrons": {"method": "r²SCAN", "percent_reflected_at_0.15_eV_below_the_Fermi_level_at_it_and_0.15_eV_above": [41, 41, 40], "least_and_most_Bader_charge_e": {"between_the_crystals": {"Rh": [-0.03, 0.03]}, "in_the_lower_crystal": {"Rh": 0.0}}}, "structure": {"repeat_in_the_plane_A": [[2.6874, 0.0, 0.0], [1.3437, 17.5714, 0.0]], "lower_crystal": {"fills_the_heights_below_A": 1.014, "vectors_A": [[-2.6874, 0.0, 0.0], [-1.3437, -5.8571, 0.0], [-1.3437, -2.1579, 0.8719]], "atoms_A": [["Rh", 2.016, 8.786, 7.553]]}, "atoms_between_A": [["Rh", 2.016, 6.324, 1.444], ["Rh", 0.672, 0.469, 1.444], ["Rh", 3.359, 12.175, 1.445], ["Rh", 0.672, 4.169, 2.327], ["Rh", 3.359, 15.875, 2.319], ["Rh", 2.016, 10.018, 2.332], ["Rh", 2.016, 2.014, 3.192], ["Rh", 2.016, 13.71, 3.188], ["Rh", 0.672, 7.859, 3.193], ["Rh", 2.016, 17.419, 4.049], ["Rh", 3.359, 11.553, 4.069], ["Rh", 2.016, 5.712, 4.07], ["Rh", 3.359, 15.249, 4.92], ["Rh", 2.016, 9.392, 4.945], ["Rh", 0.672, 3.563, 4.948], ["Rh", 2.016, 13.084, 5.816], ["Rh", 0.672, 7.247, 5.829], ["Rh", 2.016, 1.392, 5.797], ["Rh", 3.359, 10.921, 6.696], ["Rh", 2.016, 5.115, 6.715], ["Rh", 2.016, 16.797, 6.653], ["Rh", 3.359, 14.635, 7.527], ["Rh", 2.016, 8.779, 7.577], ["Rh", 0.672, 2.946, 7.545], ["Rh", 2.016, 12.452, 8.422], ["Rh", 2.016, 0.775, 8.39], ["Rh", 0.672, 6.67, 8.493], ["Rh", 2.016, 16.183, 9.249], ["Rh", 3.359, 10.292, 9.337], ["Rh", 2.016, 4.491, 9.31], ["Rh", 3.359, 13.999, 10.114], ["Rh", 0.672, 2.316, 10.133], ["Rh", 2.016, 8.209, 10.294], ["Rh", 2.016, 0.171, 10.987], ["Rh", 2.016, 11.804, 11.049], ["Rh", 0.672, 6.021, 11.084], ["Rh", 2.016, 15.581, 11.814], ["Rh", 2.016, 3.829, 11.883], ["Rh", 3.359, 9.758, 12.16], ["Rh", 3.359, 13.397, 12.636], ["Rh", 0.672, 1.708, 12.758], ["Rh", 2.016, 7.518, 12.881], ["Rh", 3.359, 17.099, 13.557], ["Rh", 0.672, 5.326, 13.644], ["Rh", 2.016, 14.884, 14.357], ["Rh", 2.016, 12.06, 14.405], ["Rh", 2.016, 3.228, 14.56], ["Rh", 2.016, 9.458, 14.601], ["Rh", 0.672, 1.031, 15.312], ["Rh", 2.016, 6.692, 15.429], ["Rh", 3.359, 16.369, 16.082], ["Rh", 3.359, 13.587, 16.226], ["Rh", 3.359, 10.955, 16.43], ["Rh", 0.672, 4.707, 16.529], ["Rh", 0.672, 8.408, 16.738], ["Rh", 2.016, 2.501, 17.098], ["Rh", 0.672, 0.263, 17.821], ["Rh", 2.016, 15.098, 17.991], ["Rh", 2.016, 12.452, 18.24], ["Rh", 2.016, 9.818, 18.525], ["Rh", 2.016, 7.042, 18.599], ["Rh", 2.016, 4.398, 18.947], ["Rh", 2.016, 1.744, 19.54], ["Rh", 3.359, 16.621, 19.762], ["Rh", 3.359, 13.965, 20.007], ["Rh", 3.359, 11.31, 20.272], ["Rh", 0.672, 8.588, 20.459], ["Rh", 0.672, 5.952, 20.703], ["Rh", 0.672, 3.342, 21.097], ["Rh", 0.672, 0.603, 21.489], ["Rh", 2.016, 15.491, 21.762], ["Rh", 2.016, 12.825, 22.024], ["Rh", 2.016, 10.126, 22.249], ["Rh", 2.016, 7.472, 22.51], ["Rh", 2.016, 4.85, 22.836], ["Rh", 2.016, 2.181, 23.161], ["Rh", 3.359, 17.046, 23.49], ["Rh", 3.359, 14.361, 23.776], ["Rh", 3.359, 11.677, 24.026], ["Rh", 3.359, 9.013, 24.29], ["Rh", 0.672, 6.37, 24.591], ["Rh", 0.672, 3.712, 24.888], ["Rh", 0.672, 1.033, 25.199], ["Rh", 2.016, 15.912, 25.509], ["Rh", 2.016, 13.229, 25.786], ["Rh", 2.016, 10.559, 26.059], ["Rh", 2.016, 7.903, 26.342], ["Rh", 2.016, 5.244, 26.638], ["Rh", 2.016, 2.575, 26.928], ["Rh", 3.359, 17.468, 27.226], ["Rh", 3.359, 14.78, 27.527], ["Rh", 3.359, 12.103, 27.808], ["Rh", 3.359, 9.436, 28.094], ["Rh", 0.672, 6.773, 28.386], ["Rh", 0.672, 4.104, 28.67], ["Rh", 0.672, 1.432, 28.963], ["Rh", 2.016, 16.327, 29.251]], "upper_crystal": {"fills_the_heights_above_A": 29.404, "vectors_A": [[2.6874, 0.0, 0.0], [-1.3437, 17.5714, 0.0], [0.0, -2.6717, 0.2906]], "atoms_A": [["Rh", 2.016, 2.145, 23.156]]}}, "run_times": ["r²SCAN relaxation between two leads, in our DFT code (145 atoms): 32 s on one H100.", "r²SCAN transmission in our DFT code (200 atoms): 200 s on one H100.", "PBEsol transmission in our DFT code (200 atoms): 229 s on one H100.", "LAK transmission in our DFT code (200 atoms): 219 s on one H100."]}